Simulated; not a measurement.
{"formula": "Mg5MnO6", "space_group": "C2/m", "property": "band gap and magnetic moments under pressure", "method": {"name": "r²SCAN+U (U = 1.7 eV on Mn), from cells of slightly less and more volume with the shape and atoms relaxed, at 0 K", "program": "dft", "known_error": "In our tests of r²SCAN on nine mostly stiff crystals without moments, the gap's dE/d ln V was on average 1.0 eV from the measured one and its dE/dP 7 meV per GPa, though a soft crystal's error per GPa can be many times that, and those tests say nothing of a magnet's slopes."}, "notes": ["The remaining notes are on the crystal's structure and ground state.", "In our tests on oxides of divalent Mn or Ni, the gap in r²SCAN with a U was mostly too narrow, by up to 1.8 eV.", "r²SCAN+U can choose the wrong magnetic order, or give one to a crystal that really has none."], "structure": {"cell": {"a": 5.209, "b": 9.019, "c": 5.207, "beta": 109.53}, "sites": [["Mg", "2a", 0, 0, 0], ["Mg", "4g", 0, 0.3334, 0], ["Mg", "4h", 0, 0.167, 0.5], ["Mn", "2d", 0, 0.5, 0.5], ["O", "4i", 0.2433, 0, 0.7576], ["O", "8j", 0.244, 0.1712, 0.2464]], "relaxed_in": "r²SCAN+U (U = 1.7 eV on Mn)", "starting_structure": "a calculated one from the Alexandria database"}, "values": {"gap_slope_with_pressure_meV_per_GPa": 29.7, "gap_slope_with_log_volume_eV": -4.9, "least_direct_gap_slope_with_log_volume_eV": -4.9, "log_moment_slope_with_log_volume": 0.01, "hydrostatic_bulk_modulus_GPa": 165}, "ground_state": {"method": "r²SCAN+U", "program": "dft", "energy_above_hull_meV_per_atom": 16, "band_gap_eV": 3.44, "magnetic_order": "antiferromagnetic"}, "notes_on_the_results": {"notes": ["With 2% less and more volume (steps of 0.02 in ln V), and the shape and atoms relaxed, in the same magnetic order, the pressure changes by +3.44 and −3.17 GPa, which is a bulk modulus of 165 GPa. Each 1% of volume changes a by 0.33%, b by 0.34% and c by 0.33%, and the angles too.", "The r²SCAN+U gap changes by +99 meV when squeezed and by −98 meV when stretched, so dE/d ln V is −4.90 eV and dE/dP is 29.7 meV per GPa.", "The gap stays direct, so the least direct gap has nearly the same slope.", "The integral of the spin density's size, which is 0.42 μB per atom, changes by −0.02% when squeezed and by +0.02% when stretched, so d ln m/d ln V is 0.01."]}, "run_times": {"this_property": ["r²SCAN+U relaxation in a fixed cell, 7 runs (24 atoms, 144 k-points, spin-polarised): from 18 s (2 steps) to 31 s (4 steps) on 16 vCPUs (AMD EPYC), summing to 2.8 min.", "r²SCAN+U single point with band energies, 3 runs (24 atoms, 144 k-points, bands at 55 k-points, spin-polarised): 17 to 18 s each on 16 vCPUs (AMD EPYC), summing to 53 s.", "Together these used 59 vCPU-minutes."]}}